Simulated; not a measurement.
{"formula": "BaGa2O(BO3)2", "space_group": "R32", "property": "infrared spectrum", "method": {"name": "r²SCAN, from the harmonic vibrations at Γ and the Born charges", "program": "our DFT code", "known_error": "In our tests of r²SCAN on 200 measured infrared and Raman lines of 41 crystals, half of the frequencies were within 1.6% and nine in ten within 7%, soft ones worst, but no intensity was compared with a measurement."}, "notes": ["By symmetry, the optical modes are 5A1, seen in Raman spectra alone; 6A2, seen in infrared spectra alone; and 11E, seen in both Raman and infrared spectra.", "Only a few kinds of bond are examined in naming a mode's motion, so it may also stretch others.", "The lines are at their harmonic, transverse frequencies, and a negative one is imaginary. Stability away from Γ wasn't calculated. Intensities are areas, averaged over directions and for a mole of the formula as it's written. A relative one has the largest as 100, and is null where symmetry forbids the line. Brackets give the direction of the field that is absorbed. Only the main shares of the kinetic energy are given.", "The remaining notes are on the crystal's structure and ground state.", "The gap in r²SCAN is typically 20 to 30% too narrow, by our tests."], "structure": {"cell": {"a": 5.034, "c": 25.68}, "sites": [["Ba", "3a", 0, 0, 0], ["Ga", "6c", 0, 0, 0.4321], ["B", "6c", 0, 0, 0.263], ["O", "3b", 0, 0, 0.5], ["O", "18f", 0.0357, 0.4297, 0.9327]], "relaxed_in": "r²SCAN", "starting_structure": "a calculated one from the Alexandria database"}, "values": {"infrared_active_lines": 17, "strongest_line_cm-1": null, "as_calculated_for_the_unstable_structure": {"strongest_line_cm-1": 1249, "its_intensity_km_per_mol": 5532, "total_intensity_km_per_mol": 9034, "highest_polar_longitudinal_frequency_cm-1": 1372, "lines": [{"frequency_cm-1": -61, "symmetry": "E (⊥ c)", "relative_intensity": 0, "raman_active": true, "kinetic_energy": "O 91%"}, {"frequency_cm-1": 76, "symmetry": "E (⊥ c)", "relative_intensity": 0, "raman_active": true, "kinetic_energy": "O 56%, Ga 34%"}, {"frequency_cm-1": 105, "symmetry": "E (⊥ c)", "relative_intensity": 2, "raman_active": true, "kinetic_energy": "Ba 56%, O 21%, Ga 21%"}, {"frequency_cm-1": 126, "symmetry": "A2 (∥ c)", "relative_intensity": 2, "raman_active": false, "kinetic_energy": "O 55%, Ba 40%"}, {"frequency_cm-1": 173, "symmetry": "A1", "relative_intensity": null, "raman_active": true, "kinetic_energy": "O 88%"}, {"frequency_cm-1": 193, "symmetry": "A2 (∥ c)", "relative_intensity": 0, "raman_active": false, "kinetic_energy": "Ga 39%, O 35%, Ba 25%"}, {"frequency_cm-1": 194, "symmetry": "E (⊥ c)", "relative_intensity": 4, "raman_active": true, "kinetic_energy": "O 76%, Ga 22%"}, {"frequency_cm-1": 204, "symmetry": "E (⊥ c)", "relative_intensity": 3, "raman_active": true, "kinetic_energy": "O 69%, Ga 25%", "motion": "turns BO₃ groups"}, {"frequency_cm-1": 309, "symmetry": "A1", "relative_intensity": null, "raman_active": true, "kinetic_energy": "O 48%, Ga 47%"}, {"frequency_cm-1": 374, "symmetry": "A2 (∥ c)", "relative_intensity": 6, "raman_active": false, "kinetic_energy": "O 69%, Ga 17%"}, {"frequency_cm-1": 386, "symmetry": "E (⊥ c)", "relative_intensity": 16, "raman_active": true, "kinetic_energy": "O 68%, Ga 25%"}, {"frequency_cm-1": 391, "symmetry": "E (⊥ c)", "relative_intensity": 3, "raman_active": true, "kinetic_energy": "O 70%, Ga 24%"}, {"frequency_cm-1": 449, "symmetry": "A1", "relative_intensity": null, "raman_active": true, "kinetic_energy": "Ga 49%, O 35%, B 16%"}, {"frequency_cm-1": 667, "symmetry": "E (⊥ c)", "relative_intensity": 0, "raman_active": true, "kinetic_energy": "O 83%", "motion": "bends BO₃ groups"}, {"frequency_cm-1": 670, "symmetry": "E (⊥ c)", "relative_intensity": 3, "raman_active": true, "kinetic_energy": "O 84%", "motion": "bends BO₃ groups"}, {"frequency_cm-1": 730, "symmetry": "A2 (∥ c)", "relative_intensity": 5, "raman_active": false, "kinetic_energy": "B 77%, O 23%", "motion": "bends BO₃ groups"}, {"frequency_cm-1": 750, "symmetry": "A1", "relative_intensity": null, "raman_active": true, "kinetic_energy": "B 69%, O 29%", "motion": "bends BO₃ groups"}, {"frequency_cm-1": 1000, "symmetry": "A2 (∥ c)", "relative_intensity": 12, "raman_active": false, "kinetic_energy": "O 91%", "motion": "stretches Ga–O"}, {"frequency_cm-1": 1024, "symmetry": "A1", "relative_intensity": null, "raman_active": true, "kinetic_energy": "O 99%", "motion": "stretches B–O symmetrically"}, {"frequency_cm-1": 1025, "symmetry": "A2 (∥ c)", "relative_intensity": 0, "raman_active": false, "kinetic_energy": "O 100%", "motion": "stretches B–O symmetrically"}, {"frequency_cm-1": 1249, "symmetry": "E (⊥ c)", "relative_intensity": 100, "raman_active": true, "kinetic_energy": "B 72%, O 28%", "motion": "stretches B–O antisymmetrically"}, {"frequency_cm-1": 1257, "symmetry": "E (⊥ c)", "relative_intensity": 7, "raman_active": true, "kinetic_energy": "B 73%, O 27%", "motion": "stretches B–O antisymmetrically"}]}}, "ground_state": {"method": "r²SCAN", "program": "our DFT code", "energy_above_hull_meV_per_atom": 55, "magnetic_order": "none"}, "repeats": [{"of": "the infrared spectrum", "report": ["Where the record gives no value, any figure that this repeat has for it isn't a value either.", "The force constants were calculated again, by displacements in VASP with r²SCAN, on the first calculation's structure, with no atom relaxed again. The highest mode lies at 1236 cm⁻¹. The lowest lies at 72i."]}], "notes_on_the_results": {"notes": ["No line or strength counts as a value, since the structure is unstable.", "The Born charges, as means over directions and each element's atoms, are 2.57 for Ba, 2.86 for Ga, 2.13 for B and −1.79 for O. A line's dipole needn't follow from the mean Born charges, since their principal values run from 0.42 to 2.98 for B and from −3.02 to −0.97 for O.", "An imaginary frequency means that in r²SCAN the crystal would distort along that vibration. Moving the atoms along the vibration at 61i cm⁻¹ would lower the space group to C2, or further, depending on how its components are combined.", "The remaining notes are on the crystal's structure and ground state.", "The crystal lies 55 meV per atom above another structure of this formula, a measured one (COD 6000028) in space group Cmcm."]}, "run_times": {"this_property": ["Our DFT code, r²SCAN DFPT Γ-point phonons, permittivity and Born charges with their ground state (12 atoms, 49 k-points, further k-points of its own for the field's response): 34 s on 16 vCPUs (Intel Xeon)."]}}